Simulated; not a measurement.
{"formula": "Ba2Ga3Te6O16F5", "space_group": "P4/mbm", "property": "spin–orbit splittings at the band edges", "method": {"name": "r²SCAN with spin–orbit coupling", "program": "dft", "known_error": "In our tests on 11 semiconductors with no atom heavier than tellurium, r²SCAN's split-off energies were typically 5% under the measured ones (in Carrier and Wei, arXiv:cond-mat/0403409), while its gaps are usually too narrow, and its spin splittings have had only one test against measurement (Sakano et al., arXiv:1205.3005)."}, "notes": ["The bands, and so the gap, were made self-consistent with spin–orbit coupling, with no atom moved.", "The crystal has an inversion, which with time reversal keeps every level twofold, so no band's spins are split.", "Coordinates of k are in the reciprocal axes of the conventional cell.", "The remaining notes are on the crystal's structure and ground state.", "The gap in r²SCAN is typically 20 to 30% too narrow, by our tests."], "values": {"r²SCAN_gap_without_the_coupling_eV": 3.96, "r²SCAN_gap_with_the_coupling_eV": 3.92, "valence_top_at": "near k = (0.42, 0, 0.5)", "conduction_bottom_at": "Z", "valence_spin_splitting_meV": 0, "valence_spin_splitting_coefficient_α_eV_Å": 0, "conduction_spin_splitting_meV": 0, "conduction_spin_splitting_coefficient_α_eV_Å": 0}, "structure": {"cell": {"a": 8.942, "c": 11.758}, "sites": [["Ba", "4g", 0.1663, 0.6663, 0], ["Ga", "2b", 0, 0, 0.5], ["Ga", "4e", 0, 0, 0.1672], ["Te", "4h", 0.1881, 0.6881, 0.5], ["Te", "8k", 0.3372, 0.8372, 0.2559], ["O", "8j", 0.1009, 0.188, 0.5], ["O", "8k", 0.1977, 0.6977, 0.3208], ["O", "16l", 0.0855, 0.2011, 0.149], ["F", "2a", 0, 0, 0], ["F", "4e", 0, 0, 0.3274], ["F", "4f", 0, 0.5, 0.1339]], "relaxed_in": "r²SCAN", "starting_structure": "a calculated one from the Open Quantum Materials Database"}, "ground_state": {"method": "r²SCAN", "program": "dft", "energy_above_hull_meV_per_atom": 0, "magnetic_order": "none"}, "notes_on_the_results": {"notes": ["Without the coupling, neither edge is a threefold level that lies clear of the other bands, so no split-off energy is given."]}, "run_times": {"this_property": ["r²SCAN+SOC single point with band energies (64 atoms, 18 k-points, with a search for the band edges over many further k-points): 74 s on 16 vCPUs (AMD EPYC)."]}}